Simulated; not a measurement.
{"formula": "ZnSiAs2", "space_group": "I-42d", "property": "second-order optical susceptibility", "method": {"name": "r²SCAN perturbation theory to third order, for the electrons at low frequency with the ions held", "program": "The DFT code, with our own scripts for the figures over directions", "known_error": "In our tests on CdTe, ZnGeP₂, GaAs and ZnO, whose gaps in r²SCAN are under 1.5 eV, the largest entries were 1.2, 1.2, 1.35 and 3.2 times those measured with infrared light (ZnO's by Zu et al., arXiv:2304.14532), and a smaller entry was far rougher."}, "notes": ["The response has local fields but no excitons, and keeps r²SCAN's own gap, which is about 1.4 eV on its k-mesh, though a mesh can miss the band edges.", "d is half of χ⁽²⁾, in Voigt's notation with x, y and z along a, b and c. Symmetry, and Kleinman's at low frequency, gives the entries that aren't listed, and all change sign in the inverted crystal.", "A powder's d is Kurtz and Perry's root mean square over orientations, which ignores phase matching. The largest d is a size, without its sign.", "Miller's ratio is the powder's d over the cube of the mean linear susceptibility.", "A direction in square brackets is a lattice vector's.", "The remaining notes are on the crystal's structure and ground state.", "The gap in r²SCAN is typically 20 to 30% too narrow, by our tests."], "caution": "Some of these results are doubtful; see the notes after them.", "structure": {"cell": {"a": 5.606, "c": 10.926}, "sites": [["Zn", "4a", 0, 0, 0], ["Si", "4b", 0, 0, 0.5], ["As", "8d", 0.2628, 0.25, 0.125]], "relaxed_in": "r²SCAN", "starting_structure": "a calculated one from the Materials Project"}, "values": {"powder_d_pm_per_V": 76.1, "largest_d_with_pump_and_harmonic_polarised_alike_pm_per_V": 104, "light_polarised_for_that_d": "along [221]", "d_pm_per_V": {"d14": 90.1}, "refractive_indices_for_light_polarised": {"across c": 3.309, "along c": 3.339}, "miller_ratio_pm_per_V": 0.076}, "measured": ["Measured: refractive index 3.181 (at 10000 nm, in the basal plane, 298 K).", "Measured: refractive index 3.2074 (at 10000 nm, along c, 298 K).", "Measured: refractive index 3.1685 (at 11500 nm, in the basal plane, 300 K).", "Measured: refractive index 3.6201 (at 700 nm, along c, 300 K).", "Measured: refractive index 3.2405 (at 2000 nm, in the basal plane, prism).", "Measured: refractive index 3.2692 (at 2000 nm, along c)."], "ground_state": {"method": "r²SCAN", "program": "dft", "energy_above_hull_meV_per_atom": 0, "magnetic_order": "none"}, "notes_on_the_results": {"notes": ["The k-points, the basis and the real-space grids leave an error of up to about 11% of the largest entry of χ⁽²⁾. That is the program's own bound, whose part from the k-points was 2 to 25 times the true error in our tests."]}, "run_times": {"this_property": ["r²SCAN DFPT Raman tensors and χ⁽²⁾ with their ground state (8 atoms, 4×4×4 k-mesh, 640-point k-mesh for the field's response in a reduced basis): 56 min on 16 vCPUs (AMD EPYC)."]}}